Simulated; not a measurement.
{"film": "amorphous In–Ga–Zn oxide (In:Ga:Zn = 1:3:2)", "defect": "an oxygen vacancy", "method": "Plane-wave PAW DFT in VASP 6.6.1, with the potentials In_d, Ga_d_GW, Zn, O and H, at 450 eV, in a periodic amorphous cell of about 72 metal atoms, made self-consistent at the one k-point (¼, ¼, ¼). Each run begins with a rough one in PBEsol, which in a charged cell gives a BRMIX warning, as it starts from neutral atoms. Every run is a single point at a structure that r²SCAN relaxed in our DFT code, in a cell that a learned potential had quenched. A defect's structure is a minimum from a search about one site. It needn't be the lowest there, nor its charge the stable one. The cell has one defect for about 100 O, and a uniform background cancels any charge. Its O are matched to the perfect film's by the least movement, which also names any vacant site, and a distance from the defect is from the nearest of that site and its H. r²SCAN and LAK are meta-GGAs, and HSE06 is a screened hybrid. A shift is a core electron's binding energy, as XPS sees it, less its element's mean in the perfect cell. An initial-state shift has no hole, and is that of the depth of r²SCAN's 1s level, for the metals too. A shift with the hole comes from the cost in total energy of taking an electron from one atom's O 1s, In 3d, Ga 2p or Zn 2p shell and out of the cell, while the valence electrons relax, without spin, and the atoms and the other core electrons are held. That cost less the 1s level's depth is set against its mean over eight O, or two atoms of that metal, drawn at random from the perfect cell, and the difference is added to the initial-state shift. A defect's cell is aligned with the perfect one on the levels of the half of the atoms that lie furthest from the defect. The atoms described are any hydroxyl's O, the nearest metal to any H on metal and, where electrons are trapped, the nearby metal or pair of metals whose spheres gain most s electrons in r²SCAN. Beside an H, those must also match the metals that hold the electrons in our DFT code. If that leaves no O or no metal, the most changed one is added, which is that within 4 Å whose 1s level the defect moves most, up or down. In, Ga and Zn count as bonded to O within 2.65, 2.35 and 2.5 Å, and to H within 2.45, 2.2 and 2.25, and H to O within 1.3.", "film's_making": "The film is modelled by 8 cubic, periodic and stoichiometric cells of 168 atoms, with no surface and no hydrogen of their own. A learned potential cooled each from a melt, at 10 K/ps from 1,900 to 700 K, at no pressure. r²SCAN relaxed the cells to zero pressure, though a cube keeps a shear stress of about 1 GPa, and aged them: it put a vacancy (neutral, and +2) or a proton at each O, or a hydride beside each metal atom, relaxed, undid that and relaxed again, and kept any form that was over 0.04 eV lower with no O–O or metal–metal bond. A wider search can still find lower ones. A sputtered or ALD film isn't made so, and its structure may differ.", "known_errors": "An initial-state shift can have the wrong sign beside a defect: in our first 450 or so defects, r²SCAN's hole added 0.4 to 1.0 eV at a hydroxyl, and took 0.3 to 1.0 eV from a metal with trapped electrons, 0.2 ± 0.1 from a hydride's metal and 0.1 ± 0.2 from an O beside a vacancy. Beside a charged defect that was alone, with no free carriers, the shifts would be roughly 0.2 eV higher for each positive charge and lower for each negative one, which can be 100% of them, and that isn't added. The few drawn atoms leave the zero of the shifts with a hole unsure by about 0.04 eV, or 8% of a shift of 0.5 eV. In five defects' cells, a cutoff of 600 eV or four k-points moved r²SCAN's shifts by at most 0.01 eV, or 2% of their mean size. Between gases, such shifts were within about 5% of those of PySCF with all electrons, though each metal had only two or three gases. No larger cell was tried, and no second code has repeated a film.", "lab_check": "Against hydroxyls' measured O 1s shifts in eight crystalline hydroxides and oxyhydroxides, r²SCAN's were 14% (0.16 eV) off on average, mostly too small, which passes our bar of 25%. LAK's and HSE06's were 12% off. In amorphous InGaZnO₄, ZnGa₂O₄ and ZnAl₂O₄, seven separations of O 1s from a metal's line, less the same in that metal's own oxide, were 92% (0.23 eV) off in r²SCAN, which misses that bar, though the sources themselves scatter by 0.1 to 0.3 eV. The shifts of metal–metal bonds in GaSe and InSe had the right sign and were 33% too small, but are too few for a test. No shift at a vacancy or a hydride was checked.", "series": "XPS shifts: oxygen vacancies in amorphous In–Ga–Zn oxide (In:Ga:Zn = 1:3:2)", "cell": {"name": "cell 6, site 142", "atoms_with_no_defect": "In12 Ga36 Zn24 O96", "side_Å": 12.77, "film's_density_g/cm³": 5.48}, "charge": "0", "metals_about_the_vacant_site_in_the_perfect_film": "Ga2Zn", "atoms_within_4_Å_of_the_defect_or_described_below,_by_their_numbers_in_this_cell,_xyz_in_Å": "the vacant site: 0.00 0.00 0.00; Ga 32: 0.26 0.13 -1.51; Ga 30: 1.22 -0.58 0.86; Zn 49: -1.61 -0.18 0.97; O 137: -0.34 1.71 -2.27; O 105: -0.39 -1.25 -2.55; O 121: -1.61 -2.03 1.50; O 152: 2.97 -0.11 0.40; O 153: -1.31 1.28 2.38; O 104: 1.26 -0.41 2.75; O 111: 1.93 0.06 -2.41; O 87: 1.52 -2.48 1.09; O 144: 1.59 2.34 2.05; Ga 26: -0.16 2.79 2.15; Zn 64: -0.75 3.23 -1.21; O 141: -3.48 0.33 1.06; Ga 13: -1.63 -2.50 -2.20; O 123: 2.33 2.50 -1.57; Ga 19: 3.46 1.36 -0.64; Zn 56: -0.34 0.02 3.80; Zn 54: 0.49 -3.78 0.06; O 119: -3.07 -1.94 -1.22; O 124: -0.47 3.78 0.66; O 81: -1.20 -3.70 -0.85", "atoms": [{"line": "O 1s of atom 121", "is": "the most changed O within 4 Å", "neighbours_(and_how_many_O_each_metal_has)": "Ga at 1.89 Å (4 O), Zn at 1.93 Å (3 O), Ga at 1.96 Å (5 O)", "from_the_defect_Å": 2.99, "in_the_perfect_film": "Ga at 1.87 Å (4 O), Ga at 1.95 Å (5 O), Zn at 1.96 Å (4 O)", "moved_from_there_Å": 0.05, "initial-state_shift_in_r²SCAN_eV": 0.01, "of_which_the_change_from_the_perfect_film_eV": 0.26, "shift_with_the_hole_eV": {"r²SCAN": -0.15, "LAK": -0.15, "HSE06": -0.16}}, {"line": "Ga 2p of atom 30", "is": "a metal with a share of the trapped electrons", "neighbours": "O at 1.87, 1.90 and 1.94 Å; nearest metal Ga at 2.66 Å", "from_the_defect_Å": 1.6, "in_the_perfect_film": "O at 1.83, 1.84, 1.86 and 1.90 Å; nearest metal Ga at 2.82 Å", "moved_from_there_Å": 0.22, "s_electrons_gained_in_r²SCAN": 0.07, "initial-state_shift_in_r²SCAN_eV": 0.72, "of_which_the_change_from_the_perfect_film_eV": 0.31, "shift_with_the_hole_eV": {"r²SCAN": 0.2, "LAK": 0.23, "HSE06": 0.25}}, {"line": "Ga 2p of atom 32", "is": "a metal with a share of the trapped electrons", "neighbours": "O at 1.84, 1.85 and 1.90 Å; nearest metal Ga at 2.66 Å", "from_the_defect_Å": 1.54, "in_the_perfect_film": "O at 1.80, 1.82, 1.84 and 1.86 Å; nearest metal Ga at 2.81 Å", "moved_from_there_Å": 0.33, "s_electrons_gained_in_r²SCAN": 0.05, "initial-state_shift_in_r²SCAN_eV": 0.4, "of_which_the_change_from_the_perfect_film_eV": 0.46, "shift_with_the_hole_eV": {"r²SCAN": -0.1, "LAK": -0.1, "HSE06": -0.06}}], "other_atoms_within_4_Å": {"columns": "the atom (and its neighbours), its distance from the defect in Å, its initial-state shift in r²SCAN, and the change in that from the perfect film, in eV", "rows": ["Zn 49 (3 O, was 4 O) 1.89 1.07 0.82", "O 137 (InGaZn) 2.86 -0.04 -0.14", "O 105 (Ga2Zn) 2.86 0.11 -0.01", "O 152 (InGa2) 3.00 0.36 -0.16", "O 153 (Ga2Zn2) 3.01 0.83 0.20", "O 104 (Ga2Zn2) 3.05 0.25 -0.02", "O 111 (Ga2Zn) 3.09 -0.07 -0.04", "O 87 (Ga2Zn2) 3.11 0.37 -0.09", "O 144 (GaZn2) 3.50 -0.39 -0.01", "Ga 26 (4 O) 3.53 0.03 0.03", "Zn 64 (5 O) 3.53 -0.04 -0.11", "O 141 (GaZn3) 3.65 -0.37 -0.01", "Ga 13 (4 O) 3.71 0.20 -0.02", "O 123 (InGa2) 3.76 -0.12 -0.09", "Ga 19 (4 O) 3.77 -0.01 -0.09", "Zn 56 (4 O) 3.81 0.18 0.09", "Zn 54 (4 O) 3.81 0.16 -0.03", "O 119 (Ga2Zn) 3.83 0.02 0.00", "O 124 (Ga2Zn) 3.87 -0.08 -0.03", "O 81 (GaZn2) 3.98 0.38 0.09"]}, "initial-state_shifts_in_r²SCAN_of_the_cell's_95_O": {"mean_change_from_the_perfect_film_of_the_14_within_4_Å_eV": 0.0, "greatest_eV": {"here": 0.83, "at_the_same_sites_in_the_perfect_film": 0.73}, "number_over_+0.8_eV": {"here": 1, "at_the_same_sites_in_the_perfect_film": 0}}, "mean_seconds_for_one_hole_on_16_vCPUs,_with_the_last_two_starting_from_r²SCAN's_orbitals": {"the start in PBEsol": 243, "r²SCAN": 455, "LAK": 415, "HSE06": 2653}, "run_times": ["r²SCAN ground state, with core levels and field gradients, in VASP, 2 runs (167 to 168 atoms): 696 to 1,169 s each on 16 vCPUs (AMD EPYC).", "single points with a core hole in r²SCAN, then LAK, then HSE06, in VASP, 3 runs (167 atoms): 2,827 to 5,121 s each on 16 vCPUs (AMD EPYC, Intel Xeon).", "LAK ground state, with core levels and field gradients, in VASP (167 atoms): 1,500 s on 16 vCPUs (AMD EPYC).", "HSE06 ground state, with core levels and field gradients, in VASP (167 atoms): 2,518 s on 16 vCPUs (Intel Xeon)."]}